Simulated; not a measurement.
{"formula": "Rb2SrPaSe4", "space_group": "P2/m", "property": "magnetic ordering temperature, exchange couplings and magnons", "method": {"name": "r²SCAN+rVV10 fit to collinear orders' energies, with a classical Monte Carlo", "program": "The DFT code and UppASD 6.0.2", "known_error": "Our tests had too few crystals with such spins to give its error."}, "notes": ["The couplings are from the energies of collinear orders, with the relaxed crystal held. 16 runs were made, in cells of up to 32 atoms. The k-meshes have 24 to 48 points.", "The Curie–Weiss temperature is much rougher than an ordering temperature, and can have the wrong sign where couplings compete.", "With the same couplings, quantum spins S would have mean-field and Curie–Weiss temperatures (S + 1)/S times as large as these classical ones.", "The remaining notes are on the crystal's structure and ground state.", "Few compounds of Pa have been made, so a missing competing phase is likelier than usual.", "A partly filled 5f shell has several states in r²SCAN, and a calculation can end in one that is up to 0.1 eV per atom above the lowest, with another gap and another ranking of the magnetic orders.", "r²SCAN puts the filled 5f levels of protactinium too high and the empty ones too low, so the real gap may be much wider than r²SCAN's.", "With spin–orbit coupling a gap in r²SCAN+rVV10 is usually too narrow, so it needn't be nearer the real one than the gap without.", "r²SCAN+rVV10 can choose the wrong magnetic order, or give one to a crystal that really has none."], "caution": "Some of these results are doubtful; see the notes after them.", "values": {"neel_temperature_K": null}, "structure": {"cell": {"a": 7.622, "b": 4.387, "c": 8.259, "beta": 107.69}, "sites": [["Rb", "1a", 0, 0, 0], ["Rb", "1e", 0.5, 0.5, 0], ["Sr", "1f", 0, 0.5, 0.5], ["Pa", "1g", 0.5, 0, 0.5], ["Se", "2m", 0.2585, 0, 0.7036], ["Se", "2n", 0.2841, 0.5, 0.2995]], "relaxed_in": "r²SCAN+rVV10", "starting_structure": "a calculated one from the Alexandria database"}, "ground_state": {"method": "r²SCAN+rVV10", "program": "dft", "energy_above_hull_meV_per_atom": 0, "magnetic_order": "antiferromagnetic"}, "notes_on_the_results": {"notes": ["Because of the f moments of Pa, none of the figures below is given as a value.", "They are fitted to E = −Σ J e·e over pairs of unit vectors, so a positive J favours parallel spins. There are 5 couplings, out to 8.8 Å, which take in those of longer bonds. The fit misses the energies by 0.01 meV per spin, where those energies span 1.3 meV per spin. The spins are Pa 1.0 μB, by the orders' net moments. Spin–orbit coupling is left out, and the functional describes the f moments of Pa badly, so what follows may be far from the truth.", "The chief couplings in meV, each with the first atom's number of such neighbours and how their spins lie: Pa–Pa −0.44 (2 at 4.39 Å, opposed), +0.18 (2 at 7.62 Å, parallel), +0.03 (2 at 8.26 Å, parallel), −0.08 (2 at 8.77 Å, parallel), −0.05 (4 at 8.79 Å, opposed).", "All of one atom's couplings add up to: Pa +1.34 meV. In such a sum each counts as positive where it favours this order. In the model, parallel spins lie 1.1 meV per spin above this order, with the structure held.", "In the model this order is stable against every small turn, so no spiral, canting or other order lies lower.", "In a classical Monte Carlo (UppASD) it orders at 3.0 K, against 5.2 K in mean field. The Curie–Weiss temperature is −3.2 K for these classical spins.", "Magnons, by UppASD's linear spin-wave theory without anisotropy: their band is 3.6 meV wide, and long waves travel at 1.8 km/s in the fastest direction and 0.63 in the slowest.", "The remaining notes are on the crystal's structure and ground state.", "The ground state's moments on protactinium are the spins alone, without the orbital moments that spin–orbit coupling brings. The real moments on protactinium, and their order, may be quite different, or they may vanish."]}, "run_times": {"this_property": ["r²SCAN+rVV10 single point, 16 runs (spin-polarised): from 20 s (16 atoms, 48 k-points) to 3.3 min (32 atoms, 24 k-points) on 16 vCPUs, summing to 23 min.", "UppASD, classical Heisenberg Monte Carlo temperature scan with the model's ground state and spin waves (2 spins and 12 couplings per cell, supercells of some thousands of spins): 20 s on 16 vCPUs (AMD EPYC).", "Together these used 6.2 vCPU-hours."]}}